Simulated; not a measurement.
{"formula": "HfZrAg2Ge4", "space_group": "P4mm", "property": "electric field gradients and quadrupole couplings", "method": {"name": "r²SCAN", "program": "dft", "known_error": "In our tests on 74 crystals, 83 quadrupole couplings of various elements lay typically 10% from the measured ones, and within 25% four times in five, though small ones can be far off."}, "notes": ["The gradients are for atoms at rest. Vzz is the tensor's principal value of largest size. A coupling is the size of eQVzz/h, for the isotope's tabulated quadrupole moment Q (Stone, IAEA, INDC(NDS)-0833, 2021). A site's number counts its element's sites in the structure's order.", "Spin–orbit coupling is left out, which can move the gradients at and beside Hf. In our tests it moved some heavy elements' by next to nothing, and Bi's in Bi₂Se₃ by over half."], "caution": "Some of these results are doubtful; see the notes after them.", "values": {"sites": {"Hf": {"Vzz_1e21_V_per_m2": 2.7, "asymmetry": 0.0, "isotope": "177Hf", "quadrupole_coupling_size_MHz": 220, "highest_NQR_line_MHz": 47.2}, "Zr": {"Vzz_1e21_V_per_m2": 2.05, "asymmetry": 0.0, "isotope": "91Zr", "quadrupole_coupling_size_MHz": 8.71, "highest_NQR_line_MHz": 2.61}, "Ag": {"Vzz_1e21_V_per_m2": 1.23, "asymmetry": 0.02}, "Ge1": {"Vzz_1e21_V_per_m2": 15.8, "asymmetry": 0.0, "Vzz_axis": "along c", "isotope": "73Ge", "quadrupole_coupling_size_MHz": 75.0, "highest_NQR_line_MHz": 12.5}, "Ge2": {"Vzz_1e21_V_per_m2": 16.5, "asymmetry": 0.0, "Vzz_axis": "along c", "isotope": "73Ge", "quadrupole_coupling_size_MHz": 78.1, "highest_NQR_line_MHz": 13.0}, "Ge3": {"Vzz_1e21_V_per_m2": -12.2, "asymmetry": 0.04, "Vzz_axis": "along c", "isotope": "73Ge", "quadrupole_coupling_size_MHz": 57.9, "highest_NQR_line_MHz": 9.65}}}, "structure": {"cell": {"a": 3.853, "c": 9.641}, "sites": [["Hf", "1a", 0, 0, 0], ["Zr", "1b", 0.5, 0.5, 0.4472], ["Ag", "2c", 0.5, 0, 0.7254], ["Ge", "1a", 0, 0, 0.5213], ["Ge", "1b", 0.5, 0.5, 0.9296], ["Ge", "2c", 0.5, 0, 0.2223]], "relaxed_in": "r²SCAN", "starting_structure": "a calculated one from the Open Quantum Materials Database"}, "ground_state": {"method": "r²SCAN", "program": "dft", "energy_above_hull_meV_per_atom": 79, "magnetic_order": "none"}, "notes_on_the_results": {"notes": ["By Löwdin's projections, Ge1's p orbital along the axis of Vzz holds 0.92 electrons, and the two across it 1.11 each on average; Ge2's p orbital along the axis of Vzz holds 0.90 electrons, and the two across it 1.12 each on average; Ge3's p orbital along the axis of Vzz holds 1.07 electrons, and the two across it 0.83 each on average. These counts move charge from anions to cations, so they compare only between sites with like neighbours, and to about 0.03 electron. In our tests such counts followed large changes of a gradient, but not always those of about 10%.", "At Hf, Zr and Ag, a coarser mesh of k-points may change the gradient by up to a quarter, or by 0.04 × 10²¹ V/m² where it is small."]}, "run_times": {"this_property": ["r²SCAN single point with electric field gradients (8 atoms, 2,700 k-points): 38 s on 16 vCPUs (Intel Xeon).", "r²SCAN single point with electric field gradients (8 atoms, 1,296 k-points): 87 s on 4 vCPUs (Intel Xeon).", "r²SCAN single point (8 atoms, 600 k-points): 66 s on 4 vCPUs (Intel Xeon).", "Together these used 20 vCPU-minutes."]}}